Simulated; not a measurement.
{"formula": "Ga0.867Au0.133Sb", "space_group": "F-43m", "property": "random alloy", "of": {"alloy": "Ga1-xAuxSb", "x": 0.133}, "method": {"name": "r²SCAN+rVV10 on a special quasirandom cell of 60 atoms, at 0 K and without the entropy of mixing", "program": "The DFT code, and icet 4.0 for the arrangement", "known_error": "We have no test on such alloys, and in our tests on six alloys of two metals, the mixing energy missed the measured or fitted one by 17 meV per atom on average, and by 48 in Cu–Au."}, "notes": ["Neither end member was found to have moments, and the cell was calculated without spin.", "The cell holds only 4 Au atoms, so it is a rough stand-in for a random alloy.", "The distances are means over each shared site's 4 nearest atoms.", "The formation energy is relative to α-Ga, fcc Au and rhombohedral Sb.", "Our list of phases has no other structure of this formula, so none was compared."], "caution": "Some of these results are doubtful; see the notes after them.", "structure": {"cell": {"a": 6.106}, "sites": [[{"Ga": 0.867, "Au": 0.133}, "4a", 0, 0, 0], ["Sb", "4c", 0.25, 0.25, 0.25]], "relaxed_in": "r²SCAN+rVV10", "starting_structure": "one between the relaxed GaSb and AuSb, both begun in the structure of GaSb, which is a calculated one from the Materials Project"}, "values": {"mixing_energy_meV_per_atom": 17.9, "interaction_parameter_eV_per_shared_site": 0.31, "formation_energy_eV_per_atom": -0.132, "density_g_per_cm3": 6.08, "volume_Å3_per_atom": 28.45, "volume_above_vegards_law_percent": 0.0, "mean_nearest_neighbour_distances_Å": {"Ga–Sb": 2.64, "Au–Sb": 2.65}}, "ground_state": {"method": "r²SCAN+rVV10", "program": "dft", "energy_above_hull_meV_per_atom": 54}, "notes_on_the_results": {"notes": ["The cell has no gap in r²SCAN+rVV10, so HSE06 wasn't run.", "Among measured and predicted phases the hull is of GaSb (F-43m), AuSb2 (Pa-3) and AuGa (Pnma), and lies 36 meV per atom below the end members in this structure, from which the mixing energy is taken.", "The mixing energy takes the end members on their usual meshes, and would be 18.9 meV per atom with them on the cell's own k-points. In our tests on small cells of metals, the k-points left errors of up to 4 meV per atom in the mixing energy.", "The structure is the supercell's average, in GaSb's symmetry, and the atoms lie up to 0.10 Å from its sites. A learned potential took the relaxation's first steps, and DFT finished it."]}, "run_times": {"this_property": ["r²SCAN+rVV10 single point, 12 runs: from 2 s (2 atoms, 6×6×6 k-mesh) to 32 s (4 atoms, 512 k-points, spin-polarised, light settings) on 4 vCPUs (Intel Xeon), summing to 2.7 min.", "r²SCAN+rVV10 single point (60 atoms, 4×4×4 k-mesh): 18 min on 16 vCPUs (AMD EPYC).", "r²SCAN+rVV10 relaxation, 3 runs (2 atoms, 4 steps): from 8 s (7×7×7 k-mesh) to 32 s (15×15×15 k-mesh) on 4 vCPUs (Intel Xeon), summing to 63 s.", "r²SCAN+rVV10 relaxation (60 atoms, 3×3×3 k-mesh, 5 steps): 39 min on 16 vCPUs (AMD EPYC).", "r²SCAN+rVV10 single point with band energies, 3 runs (2 atoms): from 3 s (7×7×7 k-mesh, bands at 9 k-points) to 14 s (7×7×7 k-mesh, bands at 83 k-points) on 4 vCPUs (Intel Xeon), summing to 24 s.", "r²SCAN+rVV10+SOC single point with band energies, 2 runs (2 atoms, 6×6×6 k-mesh): 7 s (bands at 8 k-points) and 12 s (with a search for the band edges) on 4 vCPUs (Intel Xeon).", "The learned potential PET-MAD, first guess at the structure, which DFT may not use (2 atoms): 11 s on 4 vCPUs (AMD EPYC).", "The learned potential PET-MAD, relaxations of the shaken end members, with the choice of their supercell (60 atoms): 30 s on 4 vCPUs (Intel Xeon).", "icet and the learned potential PET-MAD, search for a special quasirandom structure, and its relaxation to start DFT from (60 atoms): 32 s on 4 vCPUs (AMD EPYC).", "Together these used 16 vCPU-hours.", "Of these, the runs added for a random alloy's supercell used 16 vCPU-hours.", "Its runs, timed or not, include those on its pure end members."]}}